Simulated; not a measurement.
{"formula": "Ir2NiGa", "space_group": "Fm-3m", "property": "orbital make-up of the electronic states", "method": {"name": "r²SCAN, with Löwdin's projections of the states", "program": "our DFT code", "known_error": "In our tests on 61 crystals, our DFT code and VASP agreed within 0.05 eV on a centre and 1 point on a share nine times in ten, but another choice of orbitals often changes a share by 10 to 60% of itself, and typically moves a centre by 0.1 eV, or by 0.3 for an early metal's d and 0.7 for a metal's p."}, "notes": ["Our DFT code projects the states on free atoms' orbitals, made orthogonal by Löwdin's method, and our own script averages over energy, so counts and shares are approximate.", "A shell's centre is the mean energy of the middle 80% of its filled states, over all its element's atoms, and its marks are the means around their 10% and 90% points. Its count includes its share of the bonds, so a formally empty shell has one too.", "Energies are from the Fermi level, and states are counted down to −12 eV, or −17 for Ga 4s and Ga 4p. A shell may have gaps between its marks, so its centre is a mean and needn't be a level. Weight in a distant band can pull a mark far out, and the centre too.", "Densities of states are of both spins, and are converged to about 5%, except beside narrow peaks and in dips. Those at the Fermi level are averaged over about 0.1 eV, so beside a steep edge they take in its tail.", "The rest of the states lies in shells that aren't named, such as most elements' outer s, or in no orbital, as between the atoms. Most metals' empty p shells aren't projected on, so their neighbours' counts and shares take in part of that weight.", "These states are calculated without spin–orbit coupling, which would split Ir 5d.", "The remaining notes are on the crystal's structure and ground state.", "r²SCAN can give a metal moments that are too large, or that the real one lacks, and can choose the wrong order."], "values": {"filled_shells": {"Ir 5d": {"electrons_per_atom": 8.1, "centre_eV": -3.3, "lower_mark_eV": -5.9, "upper_mark_eV": -1.0}, "Ni 3d": {"electrons_per_atom": 8.6, "centre_eV": -2.55, "lower_mark_eV": -4.8, "upper_mark_eV": -0.9}, "Ga 4s": {"electrons_per_atom": 1.2, "centre_eV": -8.12, "lower_mark_eV": -10.2, "upper_mark_eV": -2.7}, "Ga 4p": {"electrons_per_atom": 2.4, "centre_eV": -4.9, "lower_mark_eV": -7.7, "upper_mark_eV": -1.7}}, "states_at_the_fermi_level_per_eV_per_atom": 0.74, "mean_states_per_eV_per_atom_in_ranges_from_the_fermi_level": {"−1.5 to 0 eV": 0.92, "−0.3 to 0 eV": 0.53, "0 to 0.3 eV": 0.81, "0 to 1.5 eV": 0.53}, "shares_at_the_fermi_level_percent": {"Ir 5d": 47, "Ni 3d": 46, "Ga 4p": 4, "Ga 4s": 1, "the rest": 3}, "states_at_the_fermi_level_per_eV_per_atom_of_its_element": {"Ir 5d": 0.69, "Ni 3d": 1.36, "Ga 4s": 0.015, "Ga 4p": 0.11}}, "structure": {"cell": {"a": 5.958}, "sites": [["Ir", "8c", 0.25, 0.25, 0.25], ["Ni", "4a", 0, 0, 0], ["Ga", "4b", 0.5, 0.5, 0.5]], "relaxed_in": "r²SCAN", "starting_structure": "a calculated one from the Alexandria database"}, "ground_state": {"method": "r²SCAN", "program": "our DFT code", "energy_above_hull_meV_per_atom": 31, "magnetic_order": "ferromagnetic"}, "notes_on_the_results": {"notes": ["Within 1.5 eV of the Fermi level the density of states, per eV and atom and averaged over about 0.1 eV, is highest (2.05) at −1.15 eV. It stays above half of that from −1.48 to −0.98 eV. Within 1.5 eV of the Fermi level it is lowest (0.26) at +0.90 eV."]}, "run_times": {"this_property": ["Our DFT code, r²SCAN single point with density of states (4 atoms, 10×10×10 k-mesh, 19×19×19 k-mesh for the density of states, spin-polarised): 70 s on 4 vCPUs (Intel Xeon)."]}}